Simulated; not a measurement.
{"title": "an adsorbed NbF taking F from the terrace, and leaving as NbF₂, on Nb(110) with 1 F on the cell's terrace", "sort": "a metal adatom's uptake of a ligand, and its desorption", "process": "chemical etching, by neutral molecules or atoms in a vacuum, with no ions, light or solvent", "equation": "*NbF + *F → NbF₂(g)", "notation": "A star marks an atom or group that is bound to the metal, and (g) one molecule in the gas. The adatom is written with every ligand that touches it, whether or not that also touches the terrace.", "surface": "Nb(110), with one Nb adatom as *NbF, and 1 further F on the terrace in each cell (0.8 per nm²). A learned potential relaxed 240 arrangements, and DFT 3 of the lowest that have just those ligands on the adatom, a further F near it and a whole terrace. The lowest that kept those ligands and the terrace in DFT began the search for paths. But the energies count from a form that r²SCAN+rVV10 puts about 0.08 eV lower. It came from a later check, which compared the minima that DFT had already met with any new ones that a learned potential proposed and DFT relaxed, with the further F at any distance. Another may be lower still.", "series": [{"series": "A metal's adatom takes a ligand from the terrace and desorbs (the element that it takes: F; the atoms of that element that it already has: 1; its other ligands, which are O atoms: 0; the atoms of that element on the cell's terrace: 1)", "what_changes": "the metal and its face", "here": "Nb on Nb(110)"}, {"series": "A metal's adatom takes a ligand from the terrace and desorbs (the metal and its face: Nb on Nb(110); the atoms of that element that it already has: 1; its other ligands, which are O atoms: 0; the atoms of that element on the cell's terrace: 1)", "what_changes": "the element that it takes", "here": "F"}, {"series": "A metal's adatom takes a ligand from the terrace and desorbs (the metal and its face: Nb on Nb(110); the element that it takes: F; its other ligands, which are O atoms: 0; the atoms of that element on the cell's terrace: 1)", "what_changes": "the atoms of that element that it already has", "here": 1}, {"series": "A metal's adatom takes a ligand from the terrace and desorbs (the metal and its face: Nb on Nb(110); the element that it takes: F; the atoms of that element that it already has: 1; the atoms of that element on the cell's terrace: 1)", "what_changes": "its other ligands, which are O atoms", "here": 0}, {"series": "A metal's adatom takes a ligand from the terrace and desorbs (the metal and its face: Nb on Nb(110); the element that it takes: F; the atoms of that element that it already has: 1; its other ligands, which are O atoms: 0)", "what_changes": "the atoms of that element on the cell's terrace", "here": 1}], "method": {"slab": "The slab was cut from the bulk crystal, with 4 atomic layers. The lowest 2 are held at the bulk's places. For this record DFT relaxed all but the 32 held atoms of the slab's 67 (Nb₆₅F₂), in a periodic cell of 11.41 by 11.41 Å at 109° (1.23 nm²) that is 22.5 Å high.", "dft": "Plane-wave PAW DFT, with a cutoff of 570 eV (around which the plane waves fade out), a 3×3 mesh of k-points centred on Γ, Gaussian smearing of 0.2 eV and a dipole correction. Each gas is one molecule in a box, at the same cutoff. Structures were converged on r²SCAN+rVV10's own forces, to 0.03 eV/Å unless a doubt says otherwise, by our optimiser, in which a learned potential only chooses the next point. Each energy is then a single point with a search for lower electronic states, magnetic ones included. The values in rev-vdW-DF2 and RPBE are such single points on r²SCAN+rVV10's structures, and not those methods' own minima or saddles. RPBE has no dispersion term, so can put a state that dispersion binds, as it does a large adsorbed molecule, far too high.", "search": "Paths were searched with the potential PET-MAD (PET-MAD-S 1.6, learned from r²SCAN without spin), with D3(BJ) added. From 2 choices of reacting atoms it relaxed 95 poses with the bonds half made, tried to climb from 3 of them to saddles, and drove the bonds from 10 other starts, and found 13 paths, repeats included. The choices were of these sorts: with F pulled along the terrace; with F pulled off the terrace. 4 of the lowest paths were then tried in DFT. The record gives the lowest, preferring those without side reactions. Each saddle has a negative curvature in DFT, and was followed down on both sides. A lower path, or another reaction altogether, may exist. Beside those counts, a second search from 22 new starts, with another learned potential, offered DFT one further path. A further search with the first potential set a terrace's F down all around the group, and pulled it in from 6 places where it came to rest. That gave no path, or none that looked clearly better, for DFT to follow. The path leaves out a move of over 1 Å on the terrace. So a learned potential tried 249 hops, turns and uptakes, in search of a whole route, with any minima that the terrace's symmetry or an exchange of like atoms relates taken as one. DFT sized 2 routes, by a few steps of relaxation at new minima, and across the proposed modes of new saddles.", "zero_point_terms": "They are harmonic, from the vibrations of 8 atoms at and around the reacting bonds, with all the others held.", "warnings": "The optimiser's points go through the program's interface for dynamics, which can warn of a trajectory's energy whenever the search jumps to an unrelated structure. A real change of electronic state at a given structure shows against its single point, and is then listed as a doubt."}, "known_errors": ["This sort of step hasn't been checked against measurements. In a related check of 14 measured bonds of H, O, Cl and I atoms to metals, r²SCAN+rVV10 overbound by a mean 12% (28% in the four with a halogen), where RPBE erred by 5%.", "In 25 such steps whose site and path were searched again, from other seeds and harder, the barrier moved by a mean 0.09 eV (16%). It fell by 0.1 to 0.2 eV in four, and rose by 0.1 to 0.5 eV in six. ", "Energies are electronic ones, extrapolated to no smearing, with no zero-point, thermal or entropy terms and no spin–orbit coupling. They hold for this slab and coverage, and the slab's size wasn't varied for this case.", "The adatom stands for one that a step edge, an ion or earlier etching has supplied, and the cost of making it isn't included. Real metals often etch through a thicker reacted layer, or as dimers and trimers, which weren't calculated."], "doubts": ["The leaving molecule has an open shell, for which semilocal DFT without spin–orbit coupling is less sure. That bears only on the energies to the gas."], "reacting_bonds": {"mechanism_searched": "The adatom binds one more F, which may also stay bound to the terrace. The path ends at the adsorbed NbF₂, if that has a minimum, and the desorption is then given only as an energy.", "bonds_to_form": ["Nb65–F67"], "bonds_free_to_break_or_stay": ["Nb55–F67", "Nb60–F67"]}, "outcome": "One saddle was found on the path. The step's largest rise is from the path's end to the products apart. The barrier counts from before a move of 3.9 Å to the path's start, whose own saddle wasn't located. At the path's end the new ligand is on 1 terrace atom.", "values": [{"quantity": "barrier", "definition": "The energy of the saddle less that of the surface before the step. The path itself starts 0.19 eV above the latter, and no saddle between those two was converged.", "eV": {"r²SCAN+rVV10": 0.49, "rev-vdW-DF2": 0.41, "RPBE": 0.39}, "agreement": "The slab's 2 methods with dispersion span 0.08 eV, or 16% of r²SCAN+rVV10's value.", "zero_point_term_to_add_eV": {"r²SCAN+rVV10": -0.02}}, {"quantity": "reverse barrier", "definition": "The energy of the saddle less that of the path's end.", "eV": {"r²SCAN+rVV10": 0.74, "rev-vdW-DF2": 0.81, "RPBE": 0.87}, "agreement": "The slab's 2 methods with dispersion span 0.07 eV, or 9% of r²SCAN+rVV10's value.", "zero_point_term_to_add_eV": {"r²SCAN+rVV10": -0.02}}, {"quantity": "largest rise", "definition": "Each method's own largest rise from one state to a later one, between the reactants and the products, among the states that it calculated. In r²SCAN+rVV10 it's from the path's end to the products apart.", "eV": {"r²SCAN+rVV10": 4.6, "rev-vdW-DF2": 4.59, "RPBE": 3.54}, "agreement": "The slab's 2 methods with dispersion span 0.01 eV, or 0% of r²SCAN+rVV10's value.", "zero_point_term_to_add_eV": {"r²SCAN+rVV10": -0.07}}, {"quantity": "reaction energy", "definition": "The energy of the products apart less that of the surface before the step. It's negative where the step releases energy. The surface after was relaxed from this path's end, and may not be in its lowest form.", "eV": {"r²SCAN+rVV10": 4.35, "rev-vdW-DF2": 4.18, "RPBE": 3.06}, "agreement": "The slab's 2 methods with dispersion agree on the sign, and span 0.17 eV, or 4% of r²SCAN+rVV10's value. RPBE, without dispersion, has the same sign as r²SCAN+rVV10.", "zero_point_term_to_add_eV": {"r²SCAN+rVV10": -0.07}}, {"quantity": "reaction energy before anything leaves", "definition": "The energy of the path's end less that of the surface before the step. The path's end may not be the adsorbed product's lowest form.", "eV": {"r²SCAN+rVV10": -0.25, "rev-vdW-DF2": -0.41, "RPBE": -0.48}, "agreement": "The slab's 2 methods with dispersion agree on the sign, and span 0.16 eV, or 64% of r²SCAN+rVV10's value. RPBE, without dispersion, has the same sign as r²SCAN+rVV10.", "zero_point_term_to_add_eV": {"r²SCAN+rVV10": 0.0}}, {"quantity": "desorption energy of what leaves", "definition": "The energy of the products apart less that of the path's end. It includes the surface's relaxation afterwards, and no barrier to it was searched for. The path's end may not be the adsorbed product's lowest form.", "eV": {"r²SCAN+rVV10": 4.6, "rev-vdW-DF2": 4.59, "RPBE": 3.54}, "agreement": "The slab's 2 methods with dispersion agree on the sign, and span 0.01 eV, or 0% of r²SCAN+rVV10's value. RPBE, without dispersion, has the same sign as r²SCAN+rVV10.", "zero_point_term_to_add_eV": {"r²SCAN+rVV10": -0.07}}], "rate_constants": {"about": "log₁₀ of rates in s⁻¹ over one saddle at one site, by harmonic transition-state theory. Each takes its method's energies, and r²SCAN+rVV10's quantum vibrations of the atoms that the zero-point terms cover, with those under 50 cm⁻¹ raised to that. The spread is that of the methods with dispersion. It isn't the whole error, since tunnelling, other paths, anharmonic motion and the other atoms' entropy are left out. None is given where a barrier is too low for the theory, or from a molecule that the method binds by under 3kT. They haven't been checked against measurements, and aren't rates of growth or etching.", "tables": [{"of": "From the surface before the step over the saddle. The products lie above this saddle, so the whole step can be far slower.", "rates": [{"celsius": 25, "log10_per_second": {"r²SCAN+rVV10": 4.7, "rev-vdW-DF2": 6.1, "RPBE": 6.5}, "spread_in_decades": 1.4}, {"celsius": 250, "log10_per_second": {"r²SCAN+rVV10": 8.3, "rev-vdW-DF2": 9.1, "RPBE": 9.3}, "spread_in_decades": 0.8}, {"celsius": 600, "log10_per_second": {"r²SCAN+rVV10": 10.1, "rev-vdW-DF2": 10.6, "RPBE": 10.7}, "spread_in_decades": 0.5}]}, {"of": "Backwards from the path's end over the saddle.", "rates": [{"celsius": 25, "log10_per_second": {"r²SCAN+rVV10": 0.4, "rev-vdW-DF2": -0.7, "RPBE": -1.7}, "spread_in_decades": 1.1}, {"celsius": 250, "log10_per_second": {"r²SCAN+rVV10": 5.8, "rev-vdW-DF2": 5.1, "RPBE": 4.6}, "spread_in_decades": 0.7}, {"celsius": 600, "log10_per_second": {"r²SCAN+rVV10": 8.7, "rev-vdW-DF2": 8.3, "RPBE": 7.9}, "spread_in_decades": 0.4}]}]}, "notes": ["A separate search found no form of the adsorbed product that lies more than 0.05 eV below the path's end in r²SCAN+rVV10."], "states": {"about": "All of these are r²SCAN+rVV10's, unless a key names another method. An atom's number is its place in the cell, and a bonded neighbour is any atom within about 1.3 times the sum of the covalent radii, which at a saddle can be a mere contact. Energies count from the surface before the step, with any arriving gas far away. An imaginary wavenumber is from DFT's curvature along a direction that the optimiser's model gave, so its size is a lower limit. Atoms' moments are Hirshfeld's. Where a molecule has no bound empty level, its LUMO is a state of its box. A d band's centre is taken from 10 eV below the Fermi level to 5 eV above. The dipole is the whole cell's, and is positive where its positive end is on top.", "in_order": [{"state": "the surface before the step", "is": "a minimum", "energy_eV": 0.0, "lengths_Å": {"Nb65–F67": 4.49, "Nb55–F67": 2.2, "Nb60–F67": 2.2}, "bonded_neighbours_Å": {"Nb55": "F67 2.20, 10 Nb at 2.71 to 3.37", "Nb60": "F67 2.20, 10 Nb at 2.71 to 3.37", "Nb65": "F66 2.03, Nb53 2.57, Nb52 2.57, Nb56 2.89, Nb49 2.95", "F67": "Nb55 2.20, Nb60 2.20, Nb56 2.28"}, "bader_charges_e": {"Nb55": 0.16, "Nb60": 0.16, "Nb65": 0.35, "F67": -0.79}, "work_function_eV": 4.29, "d_band_centres_from_the_fermi_level_eV": {"Nb55": 0.66, "Nb60": 0.66, "Nb65": 0.47}, "dipole_e_Å": 0.29}, {"state": "the path's start", "is": "a minimum", "energy_eV": 0.19, "lengths_Å": {"Nb65–F67": 3.78, "Nb55–F67": 3.97, "Nb60–F67": 2.2}, "other_bonds_since_the_reactants": "Nb49–F66 and Nb57–F67 formed, and Nb56–F66 parted"}, {"state": "the saddle", "is": "a saddle", "energy_eV": 0.49, "lengths_Å": {"Nb65–F67": 2.67, "Nb55–F67": 4.14, "Nb60–F67": 2.7}, "angles_deg": {"Nb55–F67–Nb65": 105, "Nb60–F67–Nb65": 147}, "imaginary_wavenumber_per_cm": 146, "bonded_neighbours_Å": {"Nb55": "10 Nb at 2.64 to 3.33", "Nb60": "10 Nb at 2.76 to 3.33", "Nb65": "F66 2.04, F67 2.67, Nb53 2.42, Nb52 2.76, Nb49 2.97, Nb56 2.99", "F67": "Nb56 2.18, Nb57 2.32, Nb65 2.67"}, "bader_charges_e": {"Nb55": -0.13, "Nb60": -0.01, "Nb65": 0.5, "F67": -0.81}, "work_function_eV": 4.28, "dipole_e_Å": 0.29, "other_bonds_since_the_reactants": "Nb49–F66 and Nb57–F67 formed, and Nb56–F66 parted"}, {"state": "the path's end", "is": "a minimum", "energy_eV": -0.25, "lengths_Å": {"Nb65–F67": 2.04, "Nb55–F67": 3.99, "Nb60–F67": 3.99}, "bonded_neighbours_Å": {"Nb55": "10 Nb at 2.72 to 3.34", "Nb60": "10 Nb at 2.72 to 3.34", "Nb65": "F67 2.04, F66 2.04, Nb52 2.62, Nb53 2.62, Nb56 2.94, Nb49 2.94", "F67": "Nb65 2.04, Nb56 2.14"}, "bader_charges_e": {"Nb55": -0.12, "Nb60": -0.12, "Nb65": 0.75, "F67": -0.76}, "work_function_eV": 4.4, "dipole_e_Å": 0.21, "other_bonds_since_the_reactants": "Nb49–F66 formed, and Nb56–F66 parted"}, {"state": "the surface after the step", "is": "a minimum", "bonded_neighbours_Å": {"Nb55": "10 Nb at 2.77 to 3.30", "Nb60": "10 Nb at 2.77 to 3.30"}, "bader_charges_e": {"Nb55": -0.11, "Nb60": -0.11}, "work_function_eV": 4.67, "dipole_e_Å": 0.04}, {"state": "the leaving gas", "is": "a molecule of NbF₂", "lengths_Å": {"Nb65–F67": 1.88}, "bonded_neighbours_Å": {"Nb65": "F66 1.88, F67 1.88", "F67": "Nb65 1.88"}, "bader_charges_e": {"Nb65": 1.39, "F67": -0.7}, "moments_muB": {"molecule": 3.0, "Nb65": 2.97}, "homo_lumo_gap_eV": {"r²SCAN+rVV10": 2.28}}]}, "structures": {"about": "Positions in Å of the reacting groups and the atoms that hold them, with the vacuum along +z. The minima and saddles are r²SCAN+rVV10's. The slab is periodic in its plane, so two bonded atoms may be printed a cell apart.", "the path's start": "Nb49 3.70 5.47 13.12; Nb52 4.73 2.67 12.81; Nb53 6.62 5.40 12.83; Nb55 8.64 -0.07 12.89; Nb56 7.63 2.72 12.98; Nb57 9.52 5.36 13.00; Nb60 10.64 2.58 12.93; Nb65 5.53 3.98 14.79; F66 3.96 5.20 15.23; F67 9.25 3.59 14.31", "the saddle": "Nb49 3.77 5.44 13.17; Nb52 4.86 2.73 12.90; Nb53 6.66 5.51 12.67; Nb55 8.62 -0.07 12.90; Nb56 7.64 2.61 12.93; Nb57 9.51 5.35 13.04; Nb60 10.57 2.63 12.94; Nb65 6.08 4.41 14.74; F66 4.29 5.25 15.24; F67 8.65 3.76 14.48", "the path's end": "Nb49 3.74 5.43 13.15; Nb52 4.75 2.68 12.80; Nb53 6.66 5.39 12.80; Nb55 8.63 -0.08 12.91; Nb56 7.67 2.65 13.15; Nb57 9.54 5.37 12.88; Nb60 10.56 2.65 12.91; Nb65 5.71 4.03 14.84; F66 4.07 5.19 15.24; F67 7.34 2.88 15.25"}, "run_times": ["search for an adatom's site with the learned potential PET-MAD and D3(BJ), 2 runs (67 atoms): 408 to 537 s each on 16 vCPUs (AMD EPYC).", "r²SCAN+rVV10 relaxation, with the learned potential PET-MAD choosing the steps, 9 runs (64 to 67 atoms): 131 to 437 s each on 16 vCPUs (AMD EPYC, AMD EPYC 9755, Intel Xeon).", "r²SCAN+rVV10 single point, with a search for lower electronic states, 12 runs (64 to 67 atoms): 799 to 2,120 s each on 16 vCPUs (AMD EPYC, AMD EPYC 9755, Intel Xeon).", "r²SCAN+rVV10 relaxations of a molecule in the DFT code, from several shapes and spins (3 atoms): 1,569 s on 8 vCPUs (AMD EPYC).", "search for the step's paths with the learned potential PET-MAD and D3(BJ) (67 atoms): 505 s on 16 vCPUs (AMD EPYC).", "starts for a second search with the learned potential PET-MAD and D3(BJ) (67 atoms): 233 s on 8 vCPUs (AMD EPYC).", "searches for saddles and their ends with a learned potential, and not DFT, 6 runs (67 atoms): 23 to 88 s each on one shared H100.", "single points on a second search's paths with the learned potential PET-MAD and D3(BJ) (67 atoms): 30 s on 4 vCPUs (AMD EPYC).", "r²SCAN+rVV10 search for saddles and their ends in the DFT code, with the learned potential PET-MAD choosing the steps (67 atoms): 4,529 s on 16 vCPUs (Intel Xeon).", "r²SCAN+rVV10 relaxation of a molecule in the DFT code, with the learned potential PET-MAD choosing the steps, 2 runs (3 atoms): 70 to 252 s each on 8 vCPUs (AMD EPYC, Intel Xeon).", "r²SCAN+rVV10 single point of a molecule in the DFT code, with a search for lower electronic states, 2 runs (3 atoms): 54 to 61 s each on 8 vCPUs (AMD EPYC).", "rev-vdW-DF2 single point of a molecule in the DFT code, with a search for lower electronic states (3 atoms): 48 s on 8 vCPUs (Intel Xeon).", "RPBE single point of a molecule in the DFT code, with a search for lower electronic states (3 atoms): 23 s on 8 vCPUs (AMD EPYC).", "rev-vdW-DF2 single point, with a search for lower electronic states, 2 runs (67 atoms): 310 to 702 s each on 16 vCPUs (AMD EPYC, AMD EPYC 9755).", "RPBE single point, with a search for lower electronic states, 2 runs (67 atoms): 344 to 758 s each on 16 vCPUs (AMD EPYC, AMD EPYC 9755).", "rev-vdW-DF2 single points on 3 structures in the DFT code, with a search for lower electronic states (67 atoms): 1,153 s on 16 vCPUs (AMD EPYC).", "RPBE single points on 3 structures in the DFT code, with a search for lower electronic states (67 atoms): 1,254 s on 16 vCPUs (AMD EPYC).", "r²SCAN+rVV10 force constants by finite differences in the DFT code, 4 runs (64 to 67 atoms): 778 to 3,229 s each on 16 vCPUs (AMD EPYC, AMD EPYC 9755).", "r²SCAN+rVV10 force constants by finite differences in the DFT code (3 atoms): 202 s on 8 vCPUs (AMD EPYC).", "search for paths from an adatom's other sides with the learned potential PET-MAD and D3(BJ) (67 atoms): 1,455 s on 16 vCPUs (AMD EPYC).", "relaxations with a learned potential, and not DFT (67 atoms): 1 s on one shared H100.", "r²SCAN+rVV10 rough relaxation of a proposed saddle across its mode in the DFT code, with the learned potential PET-MAD choosing the steps, 5 runs (67 atoms): 129 to 180 s each on 16 vCPUs (AMD EPYC 9755, Intel Xeon 6975P-C, Intel Xeon Platinum 8488C).", "r²SCAN+rVV10 rough relaxation of a proposed minimum in the DFT code, with the learned potential PET-MAD choosing the steps, 3 runs (67 atoms): 151 to 215 s each on 16 vCPUs (AMD EPYC 9755, Intel Xeon 6975P-C)."]}